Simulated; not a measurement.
{"formula": "Ca2MgZn2", "space_group": "Immm", "property": "relaxed structure and formation energy", "method": {"name": "r²SCAN", "program": "dft", "known_error": "On alloys and other crystals with few anions or none in our tests, it missed measured formation enthalpies by 0.05 eV per atom and volumes by 1.5% on average. Its competing phases and elements may have used one too. Put on one zero, their energies agreed within 0.13 meV per atom in nine of ten, but about one magnetic run in fifty ended in another state."}, "notes": ["A learned potential took the relaxation's first steps, and DFT finished it. No distortion of lower symmetry was looked for, except any that an order of spins or orbitals brings, so the crystal may be unstable against one.", "The hull is built from a list of measured and predicted phases of these elements, in the same method. Most of those were relaxed by a learned potential and then loosely by DFT, which in a few left the potential's cell as it was.", "The states at the Fermi level are averaged over about 0.1 eV.", "The formation energy is relative to fcc Ca, hcp Mg and hcp Zn.", "Our list of phases has no other structure of this formula, so none was compared."], "values": {"formation_energy_eV_per_atom": -0.224, "energy_above_hull_meV_per_atom": 12, "cohesive_energy_eV_per_atom": 1.99, "band_gap_eV": 0.0, "states_at_fermi_level_per_eV_per_atom": 0.51, "unenhanced_sommerfeld_coefficient_mJ_per_K2_per_mol_of_atoms": 1.21, "density_g_per_cm3": 3.13, "volume_Å3_per_atom": 24.96, "magnetic_order": "none", "dimensions_of_bonding": 3, "is_polar": false, "nearest_neighbours_Å": {"Zn–Zn": 2.53, "Mg–Zn": 2.88, "Ca–Zn": 3.17}, "neighbours": {"Ca": "6 Zn (2 at 3.17 and 4 at 3.22 Å), 4 Mg at 3.52 Å and 5 Ca (1 at 3.71 and 4 at 3.86 Å)", "Mg": "4 Zn at 2.88 Å and 8 Ca at 3.52 Å", "Zn": "1 Zn at 2.53 Å, 2 Mg at 2.88 Å and 6 Ca (2 at 3.17 and 4 at 3.22 Å)"}, "lowest_mixture_of_other_formulas": [{"formula": "CaZn", "space_group": "Pnma", "share_of_atoms": 0.4, "formation_energy_eV_per_atom": -0.252, "structure_is_by_analogy": true}, {"formula": "CaMg2", "space_group": "P6_3/mmc", "share_of_atoms": 0.3, "formation_energy_eV_per_atom": -0.131, "structure_is_from": "the Materials Project"}, {"formula": "CaZn2", "space_group": "Imma", "share_of_atoms": 0.3, "formation_energy_eV_per_atom": -0.318, "structure_is_from": "the Materials Project"}], "energy_above_that_mixture_meV_per_atom": 12}, "structure": {"cell": {"a": 4.626, "b": 5.98, "c": 9.024}, "sites": [["Ca", "4i", 0, 0, 0.2946], ["Mg", "2b", 0, 0.5, 0.5], ["Zn", "4g", 0, 0.2883, 0]], "relaxed_in": "r²SCAN", "before_relaxation": {"source": "a calculated one from the Alexandria database", "space_group": "Immm", "cell": {"a": 4.549, "b": 6.125, "c": 9.144}, "sites": [["Ca", "4i", 0, 0, 0.2948], ["Mg", "2b", 0, 0.5, 0.5], ["Zn", "4g", 0, 0.2859, 0]]}}, "notes_on_the_results": {"notes": ["The relaxed crystal is itself among the listed phases, one from Alexandria.", "No lower state came from starting with parallel or opposed spins."]}, "run_times": {"relaxation_and_ground_state": ["The learned potential PET-MAD, first guess at the structure, which DFT may not use (5 atoms): 13 s on 4 vCPUs (Intel Xeon).", "r²SCAN single point, 9 runs: from 7 s (5 atoms, 256 k-points, light settings) to 24 s (10 atoms, 128 k-points, spin-polarised, light settings) on 4 vCPUs (AMD EPYC), summing to 2.3 min.", "r²SCAN single point, 2 runs (10 atoms, 128 k-points, spin-polarised, light settings): 7 to 10 s each on 16 vCPUs (AMD EPYC).", "r²SCAN relaxation (5 atoms, 288 k-points, 6 steps): 15 s on 4 vCPUs (AMD EPYC).", "r²SCAN single point with band energies (5 atoms, 432 k-points, bands at 268 k-points): 17 s on 4 vCPUs (AMD EPYC).", "Together these used 17 vCPU-minutes."]}}